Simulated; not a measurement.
{"film": "amorphous In–Zn oxide (In:Zn = 1:5)", "defect": "an oxygen vacancy", "method": "Plane-wave PAW DFT in VASP 6.6.1, with the potentials In_d, Ga_d_GW, Zn, O and H, at 450 eV, in a periodic amorphous cell of about 72 metal atoms, made self-consistent at the one k-point (¼, ¼, ¼). Each run begins with a rough one in PBEsol, which in a charged cell gives a BRMIX warning, as it starts from neutral atoms. Every run is a single point at a structure that r²SCAN relaxed in our DFT code, in a cell that a learned potential had quenched. A defect's structure is a minimum from a search about one site. It needn't be the lowest there, nor its charge the stable one. The cell has one defect for about 100 O, and a uniform background cancels any charge. Its O are matched to the perfect film's by the least movement, which also names any vacant site, and a distance from the defect is from the nearest of that site and its H. r²SCAN and LAK are meta-GGAs, and HSE06 is a screened hybrid. A quadrupole coupling, as NMR sees it, is C_Q = eQV_zz/h, where V_zz is the largest principal value in size of the electric field gradient at the nucleus, with the atoms at rest and no spin. η is that tensor's asymmetry, from 0 to 1, and near 1 the sign of C_Q means little. Q is 2.85783 for ²H, −25.58 for ¹⁷O, 772 for ¹¹⁵In, 107 for ⁷¹Ga and 122 for ⁶⁷Zn, in mb (Pyykkö, Mol. Phys. 116, 1328, 2018), the last good to 8%. The cores are frozen, so their polarisation is left out. The atoms described are any H, any hydroxyl's O, the nearest metal to any H on metal and, where electrons are trapped, the nearby metal or pair of metals whose spheres gain most s electrons in r²SCAN. Beside an H, those must also match the metals that hold the electrons in our DFT code. If that leaves no O or no metal, the most changed one is added, which is that within 4 Å whose 1s level the defect moves most, up or down. In, Ga and Zn count as bonded to O within 2.65, 2.35 and 2.5 Å, and to H within 2.45, 2.2 and 2.25, and H to O within 1.3.", "film's_making": "The film is modelled by 6 cubic, periodic and stoichiometric cells of 150 atoms, with no surface and no hydrogen of their own. A learned potential cooled each from a melt, at 30 K/ps from 1,900 to 700 K, at no pressure. Most compositions were cooled more slowly, but those like this one then tend to crystallise. 2 more of this film's cells were dropped for beginning to crystallise. r²SCAN relaxed the cells to zero pressure, though a cube keeps a shear stress of about 1 GPa, and aged them: it put a vacancy (neutral, and +2) or a proton at each O, or a hydride beside each metal atom, relaxed, undid that and relaxed again, and kept any form that was over 0.04 eV lower with no O–O or metal–metal bond. A wider search can still find lower ones. A sputtered or ALD film isn't made so, and its structure may differ.", "known_errors": "Against PySCF's r²SCAN with all electrons in 11 small molecules, the gradients at In, Ga and Zn were on average 10 to 12% too small with the usual potentials, and 2 to 4% with semicore ones, which free the next s and p shells. With either they were about 4% too small at O, and 3% too large at H. In four cells of amorphous InGaZnO₄, semicore potentials raised In's by 10%, Ga's by 9% and Zn's by 4%. No value here is corrected for that. In five defects' cells with the usual potentials, a cutoff of 600 eV or four k-points moved an element's in r²SCAN by under 1% on average. No larger cell was tried, and no second code has repeated a film.", "lab_check": "Against seven measured couplings of Zn, Ga and O in crystalline oxides and hydroxides, r²SCAN's median miss was 20%, which misses our bar of 15%, LAK's 20% and HSE06's 18%. r²SCAN's were 20 to 26% too small at three Ga, 43% at the one Zn, and up to 17% too large at three O. With semicore potentials, which we tried afterwards, its median miss was 18%. We found none at In or H, or in a film.", "series": "Quadrupole couplings: oxygen vacancies in amorphous In–Zn oxide (In:Zn = 1:5)", "cell": {"name": "cell 5, site 147", "atoms_with_no_defect": "In12 Zn60 O78", "side_Å": 12.18, "film's_density_g/cm³": 5.92}, "charge": "+2", "metals_about_the_vacant_site_in_the_perfect_film": "In2Zn2", "atoms_within_4_Å_of_the_defect_or_described_below,_by_their_numbers_in_this_cell,_xyz_in_Å": "the vacant site: 0.00 0.00 0.00; O 85: 1.29 1.53 0.35; O 120: 0.49 -1.00 2.07; In 3: 1.88 -1.40 0.61; In 11: -1.55 -0.82 1.76; Zn 57: -0.68 0.33 -2.53; Zn 70: -0.33 2.61 -0.20; O 112: -0.58 2.19 -2.03; O 91: -1.89 -2.43 0.35; O 141: 1.15 -2.78 -0.80; O 86: 0.97 -0.51 -2.94; O 105: -2.86 0.63 1.14; O 77: -2.54 0.04 -2.00; O 123: 3.26 -0.63 -0.68; Zn 38: 1.00 2.56 2.00; In 0: 3.04 1.58 -0.76; Zn 43: -2.67 -1.81 -1.46; O 146: -0.95 3.01 1.70; Zn 39: -3.43 1.12 -0.63; Zn 65: 0.60 0.08 3.72; Zn 24: 0.65 -2.45 -2.85; In 1: -0.53 -3.87 -0.38; O 143: -1.39 0.42 3.69", "nuclei": [{"nucleus": "¹⁷O of atom 120", "is": "the most changed O within 4 Å", "neighbours_(and_how_many_O_each_metal_has)": "Zn at 1.98 Å (4 O), In at 2.05 Å (4 O), In at 2.07 Å (5 O)", "from_the_defect_Å": 2.35, "in_the_perfect_film": "Zn at 1.96 Å (4 O), In at 2.13 Å (5 O), In at 2.20 Å (6 O), Zn at 2.23 Å (5 O)", "moved_from_there_Å": 0.43, "in_the_perfect_film_in_r²SCAN": {"C_Q_MHz": 4.24, "η": 0.07}, "C_Q_MHz": {"r²SCAN": 5.92, "LAK": 5.45, "HSE06": 6.19}, "η": {"r²SCAN": 0.39, "LAK": 0.38, "HSE06": 0.42}}, {"nucleus": "⁶⁷Zn of atom 57", "is": "the most changed metal within 4 Å", "neighbours": "O at 1.90, 1.92, 1.95 and 2.33 Å; nearest metal Zn at 2.81 Å", "from_the_defect_Å": 2.64, "in_the_perfect_film": "O at 1.93, 1.97, 2.00 and 2.01 Å; nearest metal Zn at 2.77 Å", "moved_from_there_Å": 0.66, "in_the_perfect_film_in_r²SCAN": {"C_Q_MHz": -14.3, "η": 0.12}, "C_Q_MHz": {"r²SCAN": 38.3, "LAK": 39.0, "HSE06": 38.9}, "η": {"r²SCAN": 0.53, "LAK": 0.52, "HSE06": 0.57}}], "other_atoms_within_4_Å": {"columns": "the atom (and its neighbours), its distance from the defect in Å, C_Q in MHz in the perfect film in r²SCAN, the same here in r²SCAN, LAK and HSE06, and η here in r²SCAN", "rows": ["O 85 (InZn2, was In2Zn2) 2.03 -2.86 -3.06 -2.82 -3.27 0.41", "In 3 (4 O, was 5 O) 2.42 -180 -290 -286 -310 0.28", "In 11 (5 O, was 6 O) 2.49 -184 -250 -247 -265 0.81", "Zn 70 (4 O) 2.64 -18.9 25.6 26.2 26.2 0.91", "O 112 (InZn3) 3.04 1.94 1.72 1.68 1.77 0.70", "O 91 (In2Zn2) 3.10 2.24 2.66 2.49 2.81 0.04", "O 141 (In3Zn) 3.11 2.30 2.38 2.17 2.59 0.98", "O 86 (Zn4) 3.14 -1.75 -2.34 -2.23 -2.38 0.56", "O 105 (In2Zn) 3.15 4.36 5.21 4.88 5.48 0.38", "O 77 (Zn4) 3.23 1.95 2.39 2.31 2.47 0.23", "O 123 (In2Zn2) 3.39 3.75 4.13 3.94 4.32 0.69", "Zn 38 (4 O) 3.40 -26.2 18.8 19.1 19.2 0.63", "In 0 (5 O) 3.51 335 247 244 260 0.65", "Zn 43 (4 O) 3.54 -17.6 -16.2 -16.5 -16.9 0.44", "O 146 (InZn4) 3.58 2.44 2.99 2.87 2.97 0.72", "Zn 39 (4 O) 3.66 16.1 14.4 14.9 14.9 0.19", "Zn 65 (4 O) 3.77 12.3 15.6 15.9 15.9 0.34", "Zn 24 (4 O) 3.82 11.8 12.0 12.3 12.2 0.28", "In 1 (4 O) 3.93 -209 -226 -225 -238 0.34", "O 143 (In2Zn3) 3.96 1.08 -1.03 -1.00 -1.10 0.82"]}, "run_times": ["r²SCAN ground state, with core levels and field gradients, in VASP, 2 runs (149 to 150 atoms): 380 to 396 s each on 16 vCPUs (AMD EPYC, Intel Xeon).", "LAK ground state, with core levels and field gradients, in VASP (149 atoms): 348 s on 16 vCPUs (Intel Xeon).", "HSE06 ground state, with core levels and field gradients, in VASP (149 atoms): 2,256 s on 16 vCPUs (AMD EPYC)."]}